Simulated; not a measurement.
{"formula": "Ti3VCo2", "space_group": "P4/mmm", "property": "relaxed structure and formation energy", "method": {"name": "r²SCAN", "program": "dft", "known_error": "On magnetic metals in our tests, it missed measured formation enthalpies by 0.08 eV per atom and volumes by 2% on average. Its competing phases and elements may have used any of our builds. Put on one zero, their energies agreed within 0.13 meV per atom in nine of ten, but about one magnetic run in fifty ended in another state."}, "notes": ["A learned potential took the relaxation's first steps, and DFT finished it. No distortion of lower symmetry was looked for, except any that an order of spins or orbitals brings, so the crystal may be unstable against one.", "The hull is built from a list of measured and predicted phases of these elements, in the same method. Most of those were relaxed by a learned potential and then loosely by DFT, which in a few left the potential's cell as it was.", "In our tests the cohesive energies of 22 transition metals missed by 0.4 eV per atom on average, and a compound carries its elements' errors in proportion.", "The states at the Fermi level are averaged over about 0.1 eV.", "A label such as Ti1 counts that element's sites, in the structure's order.", "The formation energy is relative to ω-Ti (lower in r²SCAN than its usual form), bcc V and ferromagnetic fcc Co (lower in r²SCAN than its usual form).", "Our list of phases has no other structure of this formula, so none was compared.", "r²SCAN puts the magnetic metals Cr, Fe and Co too low in energy beside many of their compounds, so one that has been made can seem unstable, most of all where that element is among its competing phases. In our tests, the formation energies of CoSb, Co₂P, Zr₂Co, HfCo₂, FeGe, FeSi and Cr₃Si lay about 0.1 to 0.2 eV per atom above measured ones, but those of Pt's alloys with Cr or Fe (CrPt₃, FePt, FePt₃ and Fe₃Pt) lay about as far below.", "r²SCAN can give a metal moments that are too large, or that the real one lacks, and can choose the wrong order."], "structure": {"cell": {"a": 3.014, "c": 9.239}, "sites": [["Ti", "1a", 0, 0, 0], ["Ti", "2g", 0, 0, 0.3234], ["V", "1d", 0.5, 0.5, 0.5], ["Co", "2h", 0.5, 0.5, 0.1567]], "relaxed_in": "r²SCAN", "before_relaxation": {"source": "a calculated one from the Alexandria database", "space_group": "P4/mmm", "cell": {"a": 3.002, "c": 9.142}, "sites": [["Ti", "1a", 0, 0, 0], ["Ti", "2g", 0, 0, 0.3232], ["V", "1d", 0.5, 0.5, 0.5], ["Co", "2h", 0.5, 0.5, 0.1544]]}}, "values": {"formation_energy_eV_per_atom": -0.242, "energy_above_hull_meV_per_atom": 34, "cohesive_energy_eV_per_atom": 4.94, "band_gap_eV": 0.0, "states_at_fermi_level_per_eV_per_atom": 0.9, "unenhanced_sommerfeld_coefficient_mJ_per_K2_per_mol_of_atoms": 2.12, "density_g_per_cm3": 6.18, "volume_Å3_per_atom": 13.98, "magnetic_order": "ferrimagnetic", "kind_of_order_is_decided_in_this_method": true, "net_moment_μB_per_formula_unit": 0.49, "dimensions_of_bonding": 3, "is_polar": false, "nearest_neighbours_Å": {"Ti–Co": 2.58, "Ti–V": 2.68}, "neighbours": {"Ti1": "8 Co at 2.58 Å and 6 Ti (2 at 2.99 and 4 at 3.01 Å)", "Ti2": "4 Co at 2.63 Å, 4 V at 2.68 Å and 6 Ti (1 at 2.99, 4 at 3.01 and 1 at 3.26 Å)", "V": "8 Ti at 2.68 Å and 4 V at 3.01 Å", "Co": "8 Ti (4 at 2.58 and 4 at 2.63 Å) and 5 Co (1 at 2.90 and 4 at 3.01 Å)"}, "shortest_distances_of_other_pairs_Å": {"V–Co": 3.17}, "lowest_mixture_of_other_formulas": [{"formula": "TiCo", "space_group": "Pm-3m", "share_of_atoms": 0.667, "formation_energy_eV_per_atom": -0.408, "structure_is_from": "the Materials Project"}, {"formula": "TiV2", "space_group": "I4/mmm", "share_of_atoms": 0.25, "formation_energy_eV_per_atom": -0.016, "structure_is_from": "Alexandria"}, {"formula": "Ti", "share_of_atoms": 0.083}], "energy_above_that_mixture_meV_per_atom": 34}, "notes_on_the_results": {"notes": ["The relaxed crystal is itself among the listed phases, one from Alexandria."]}, "run_times": {"relaxation_and_ground_state": ["The learned potential PET-OMat, first guess at the structure, which DFT may not use (6 atoms): 10 s on 4 vCPUs (AMD EPYC).", "r²SCAN single point (6 atoms, 128 k-points, spin-polarised): 2.2 min on 4 vCPUs (AMD EPYC).", "r²SCAN relaxation, 5 runs (spin-polarised): from 15 s (6 atoms, 486 k-points, 6 steps) to 27 s (12 atoms, 216 k-points, 7 steps) on 16 vCPUs (AMD EPYC), summing to 99 s.", "r²SCAN single point, 16 runs: from 9 s (6 atoms, 486 k-points, light settings) to 44 s (12 atoms, 324 k-points, spin-polarised, light settings) on 4 vCPUs (AMD EPYC), summing to 5.2 min.", "r²SCAN single point, 7 runs (12 atoms, spin-polarised): from 11 s (400 k-points, light settings) to 25 s (512 k-points) on 16 vCPUs (AMD EPYC), summing to 1.7 min.", "r²SCAN single point with band energies (6 atoms, 1,024 k-points, bands at 247 k-points, spin-polarised): 15 s on 16 vCPUs (AMD EPYC).", "Together these used 88 vCPU-minutes."]}}